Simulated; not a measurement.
{"formula": "LiZnPO4", "space_group": "Cc", "property": "relaxed structure and ground state", "method": {"name": "B3LYP", "program": "dft", "in_general": "The crystal is relaxed with density functional theory in a plane-wave PAW code, using B3LYP, a hybrid functional that was fitted to molecules, with a fifth of exact exchange, with spin. DFT starts from a learned potential's guess (PET-MAD or PET-OMat) where that lies near the starting structure, and from the starting structure too where the guess goes far. A few collinear magnetic orders are tried wherever a moment survives, and the relaxation keeps the starting symmetry unless such an order lowers it. All this is at 0 K, for perfectly ordered crystals, without zero-point energy, spin–orbit coupling, a Hubbard U or long-range dispersion forces. Here r²SCAN relaxes each crystal first and searches its magnetic orders. B3LYP then relaxes it again on a coarser k-mesh, and its energy is corrected to the usual mesh by the change that r²SCAN shows between the two. In HSE06, where we tested it, that leaves an error of about 2 meV per atom in an insulator, and up to 20 in a metal. Where both functionals give a crystal no moments and a gap of over 0.15 eV, and r²SCAN shows that the coarser mesh displaces its structure, that is corrected in the same way."}, "values": {"volume_Å3_per_atom": 12.38, "density_g_per_cm3": 3.21, "formation_energy_eV_per_atom": -2.359, "band_gap_eV": 6.42, "least_direct_gap_eV": 6.45, "magnetic_order": "none"}, "structure": {"cell": {"a": 17.442, "b": 9.841, "c": 17.307, "beta": 111.07}, "sites": [["Li", "4a", 0, 0.0288, 0], ["Li", "4a", 0.0279, 0.4415, 0.4984], ["Li", "4a", 0.0341, 0.3183, 0.7477], ["Li", "4a", 0.0659, 0.2137, 0.2497], ["Li", "4a", 0.2459, 0.2816, 0.9977], ["Li", "4a", 0.2813, 0.1953, 0.499], ["Li", "4a", 0.2845, 0.0687, 0.7484], ["Li", "4a", 0.3153, 0.4629, 0.2496], ["Zn", "4a", 0.1222, 0.2155, 0.6235], ["Zn", "4a", 0.1545, 0.3149, 0.1241], ["Zn", "4a", 0.1605, 0.4399, 0.3735], ["Zn", "4a", 0.1861, 0.0305, 0.873], ["Zn", "4a", 0.3728, 0.0334, 0.1232], ["Zn", "4a", 0.4036, 0.4327, 0.6243], ["Zn", "4a", 0.4081, 0.3071, 0.8734], ["Zn", "4a", 0.4392, 0.2175, 0.3741], ["P", "4a", 0.1907, 0.0289, 0.0611], ["P", "4a", 0.2173, 0.441, 0.5623], ["P", "4a", 0.2192, 0.308, 0.8105], ["P", "4a", 0.2488, 0.2187, 0.312], ["P", "4a", 0.4384, 0.2801, 0.0609], ["P", "4a", 0.4692, 0.1919, 0.5629], ["P", "4a", 0.4713, 0.0586, 0.8103], ["P", "4a", 0.4968, 0.4702, 0.3121], ["O", "4a", 0.0087, 0.1845, 0.8239], ["O", "4a", 0.0161, 0.2535, 0.6369], ["O", "4a", 0.0443, 0.4005, 0.077], ["O", "4a", 0.0497, 0.3567, 0.3249], ["O", "4a", 0.0742, 0.0314, 0.3025], ["O", "4a", 0.1144, 0.0354, 0.571], ["O", "4a", 0.1402, 0.3545, 0.5501], ["O", "4a", 0.1464, 0.4057, 0.7951], ["O", "4a", 0.1717, 0.2532, 0.2359], ["O", "4a", 0.1771, 0.1834, 0.0485], ["O", "4a", 0.2005, 0.4716, 0.9837], ["O", "4a", 0.2085, 0.0318, 0.487], ["O", "4a", 0.2035, 0.2124, 0.7357], ["O", "4a", 0.2291, 0.2175, 0.8865], ["O", "4a", 0.2351, 0.4622, 0.1369], ["O", "4a", 0.235, 0.2811, 0.388], ["O", "4a", 0.2585, 0.0636, 0.324], ["O", "4a", 0.2674, -0.0013, 0.1389], ["O", "4a", 0.2928, 0.3494, 0.5766], ["O", "4a", 0.2982, 0.3913, 0.8258], ["O", "4a", 0.3264, 0.2772, 0.3016], ["O", "4a", 0.3626, 0.216, 0.0719], ["O", "4a", 0.3916, 0.1055, 0.5489], ["O", "4a", 0.3975, 0.1542, 0.7955], ["O", "4a", 0.4201, 0.4972, 0.7353], ["O", "4a", 0.4268, 0.4352, 0.0498], ["O", "4a", 0.4526, 0.2225, 0.984], ["O", "4a", 0.4547, 0.0371, 0.2355], ["O", "4a", 0.4556, 0.2832, 0.4865], ["O", "4a", 0.4841, 0.0308, 0.3876], ["O", "4a", 0.4805, 0.4683, 0.8869], ["O", "4a", 0.4853, 0.2864, 0.6383]], "relaxed_in": "B3LYP", "starting_structure": "a measured one from the Crystallography Open Database", "before_relaxation": {"space_group": "Cc", "cell": {"a": 17.266, "b": 9.738, "c": 17.092, "beta": 111.03}, "sites": [["Li", "4a", 0, 0.031, 0], ["Li", "4a", 0.0293, 0.44, 0.4989], ["Li", "4a", 0.0356, 0.319, 0.7464], ["Li", "4a", 0.0679, 0.215, 0.2484], ["Li", "4a", 0.2471, 0.285, 0.9992], ["Li", "4a", 0.2838, 0.191, 0.4938], ["Li", "4a", 0.2854, 0.071, 0.7476], ["Li", "4a", 0.3157, 0.46, 0.2483], ["Zn", "4a", 0.1221, 0.2136, 0.6281], ["Zn", "4a", 0.1544, 0.3172, 0.1271], ["Zn", "4a", 0.1615, 0.4375, 0.3762], ["Zn", "4a", 0.187, 0.0344, 0.8756], ["Zn", "4a", 0.3726, 0.036, 0.1266], ["Zn", "4a", 0.4036, 0.4303, 0.6276], ["Zn", "4a", 0.4088, 0.3107, 0.8759], ["Zn", "4a", 0.4402, 0.2149, 0.3765], ["P", "4a", 0.1895, 0.0307, 0.0626], ["P", "4a", 0.2177, 0.4367, 0.5641], ["P", "4a", 0.2205, 0.3113, 0.8123], ["P", "4a", 0.2504, 0.2164, 0.3139], ["P", "4a", 0.4376, 0.283, 0.0622], ["P", "4a", 0.4686, 0.188, 0.5646], ["P", "4a", 0.4713, 0.0624, 0.8121], ["P", "4a", 0.4988, 0.4687, 0.3136], ["O", "4a", 0.0114, 0.1869, 0.8271], ["O", "4a", 0.0153, 0.2495, 0.6387], ["O", "4a", 0.0448, 0.4043, 0.0798], ["O", "4a", 0.0503, 0.352, 0.3279], ["O", "4a", 0.0768, 0.0291, 0.3028], ["O", "4a", 0.1136, 0.0322, 0.5742], ["O", "4a", 0.1401, 0.3489, 0.5498], ["O", "4a", 0.1464, 0.4101, 0.7956], ["O", "4a", 0.1727, 0.2503, 0.2373], ["O", "4a", 0.1744, 0.1859, 0.0493], ["O", "4a", 0.2001, 0.472, 0.9823], ["O", "4a", 0.2051, 0.033, 0.4848], ["O", "4a", 0.2047, 0.2149, 0.737], ["O", "4a", 0.2314, 0.217, 0.8909], ["O", "4a", 0.2351, 0.465, 0.1395], ["O", "4a", 0.2383, 0.283, 0.3922], ["O", "4a", 0.2611, 0.0607, 0.3275], ["O", "4a", 0.2669, 0.0009, 0.141], ["O", "4a", 0.2934, 0.3449, 0.5796], ["O", "4a", 0.2993, 0.397, 0.8293], ["O", "4a", 0.328, 0.2743, 0.3016], ["O", "4a", 0.361, 0.2195, 0.0747], ["O", "4a", 0.391, 0.1002, 0.5491], ["O", "4a", 0.3967, 0.1595, 0.7953], ["O", "4a", 0.4207, 0.4997, 0.7369], ["O", "4a", 0.4252, 0.4388, 0.0495], ["O", "4a", 0.453, 0.226, 0.9884], ["O", "4a", 0.4561, 0.0346, 0.237], ["O", "4a", 0.4561, 0.277, 0.4912], ["O", "4a", 0.4825, 0.024, 0.3884], ["O", "4a", 0.4821, 0.473, 0.888], ["O", "4a", 0.4835, 0.2826, 0.6402]]}}, "measured": ["The calculation began from the structure of COD 1529902 (Comptes Rendus Hebdomadaires des Seances de l'Academie des Sciences, Serie C, Sciences Chimiques (1966-) 309 199 1989)."], "notes_on_the_results": {"notes": ["Relaxed LiZnPO₄: space group Cc, 112 atoms in the primitive cell, 12.38 Å³ per atom, 3.21 g/cm³", "Neighbours: Li1, Li3, Li4, Li5, Li6, Li7 and Li8 have 4 O at 1.93 to 2.08 Å [LiO₄ tetrahedron, angles 99 to 128°]. Li2 has 4 O at 1.99 to 2.04 Å [LiO₄, with angles of 98 to 128°]. Zn1, Zn2, Zn3, Zn4, Zn5, Zn6, Zn7 and Zn8 have 4 O at 1.94 to 2.00 Å [ZnO₄ tetrahedron, angles 99 to 127°]. P1, P2, P3, P4, P5, P6, P7 and P8 have 4 O at 1.54 to 1.55 Å. O1, O2, O3, O4, O5, O6, O7, O8, O9, O10, O11, O12, O13, O14, O15, O16, O17, O18, O19, O20, O21, O22, O23, O24, O25, O26, O27, O28, O29, O30, O31 and O32 have 1 P at 1.54 to 1.55 Å, 1 Zn at 1.94 to 2.00 Å and 1 Li at 1.93 to 2.08 Å. The shortest Li–Zn distance is 3.10 Å.", "Formation energy: −2.359 eV per atom, from bcc Li (space group Im-3m), hcp Zn (space group P6_3/mmc), black P (space group Cmce; measured enthalpies usually start from red P or else from white P, which lies higher) and O₂ molecules.", "Magnetism: no moments.", "r²SCAN had relaxed the crystal to 11.95 Å³ per atom.", "Band gap (B3LYP): 6.42 eV, indirect, from a point near k = (0, 0.41, 0) to Γ. At their nearest, the two edges' k-points lie 0.26 Å⁻¹ apart. The least direct gap is 6.45 eV, at Γ. On this structure r²SCAN's gap is 4.84 eV, and its least direct gap is 4.87 eV. Here k is in the reciprocal axes of the conventional cell."]}, "run_times": {"this_calculation": ["The learned potential PET-MAD, first guess at the structure, which DFT may not use (112 atoms): 46 s on 4 vCPUs (AMD EPYC).", "r²SCAN single point, 4 runs (112 atoms): from 15 s (3 k-points) to 94 s (15 k-points, spin-polarised) on 16 vCPUs, summing to 4.5 min.", "r²SCAN relaxation (112 atoms, 15 k-points, 4 steps): 2.3 min on 16 vCPUs (Intel Xeon).", "B3LYP relaxation (112 atoms, 3 k-points, 5 steps): 2.5 min on 32 vCPUs (Intel Xeon).", "r²SCAN single point with band energies, 2 runs (112 atoms, 9 k-points): 58 s (bands at 13 k-points) and 1.9 min (bands at 33 k-points) on 16 vCPUs.", "B3LYP single point with band energies (112 atoms, 3 k-points, bands at 1 k-point): 83 s on 32 vCPUs (AMD EPYC).", "Together these used 4.7 vCPU-hours."]}}